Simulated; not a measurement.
{"formula": "LaCuHf2N4", "space_group": "Cmcm", "property": "point defect", "of": {"defect": "Hf on Cu's site"}, "method": {"name": "r²SCAN supercell at one k-point, searched from several starting structures in PBEsol, relaxed in VASP, given its energies by single points in our DFT code, corrected for its size, and set against HSE06's band edges", "program": "VASP 6.6.1 for the supercells' structures, with our DFT code for their energies, our DFT code for the band edges and the permittivity, and pydefect 0.10.1 for the correction", "known_error": "This sort of defect wasn't checked systematically, but donors' levels deeper than 0.1 eV were 0.4 eV from measured ones on average, and anion vacancies' 0.6 eV; formation energies were 0.5 eV off for Schottky and Frenkel pairs, nearly all in halides, and a like calculation of neutral oxygen vacancies was 0.8 eV off. All those tests but the oxygen vacancies' had VASP's energies for the supercells, and not our DFT code's. The cells weren't relaxed again in our DFT code, which would usually change the energies only slightly."}, "notes": ["Each charge's spin was chosen at a k-point that splits degenerate levels, and in PBEsol unless another came close there, so a higher one may be the true one. Only the nearest neighbours are listed, so longer bonds may be left out."], "caution": "Some of these results are doubtful; see the notes after them.", "values": {"host_band_gap_eV": 1.01, "stable_charges": [3, 2, 1, 0], "further_charges_may_be_stable": true, "transition_levels": [{"charges": "+3/+2", "above_valence_band_eV": 0.97, "below_conduction_band_eV": 0.03, "kind": "shallow donor"}, {"charges": "+2/+1", "above_valence_band_eV": 0.99, "below_conduction_band_eV": 0.01, "kind": "shallow donor"}, {"charges": "+1/0", "above_valence_band_eV": 1.0, "below_conduction_band_eV": 0.0, "kind": "shallow donor"}], "formation_energy_with_fermi_level_at_valence_band_top_eV": {"+3": 0.85, "+2": 1.82, "+1": 2.82, "0": 3.82}, "formation_energy_with_fermi_level_in_mid_gap_eV": 2.36, "growth_for_these_energies": {"chemical_potentials_from_elements_at_0_K_eV": {"Hf": -4.55, "Cu": 0.0}, "in_equilibrium_with": ["the phases into which the crystal would decompose, in its place", "elemental Cu", "solid LaN₂ from OQMD", "solid LaHf₃N₅ from our own calculations", "solid LaN from our own calculations"]}}, "structure": {"cell": {"a": 3.302, "b": 10.955, "c": 11.208}, "sites": [["La", "4c", 0, 0.1028, 0.25], ["Cu", "4c", 0, 0.8375, 0.25], ["Hf", "8f", 0, 0.3657, 0.0556], ["N", "4a", 0, 0, 0], ["N", "4c", 0, 0.4417, 0.25], ["N", "8f", 0, 0.2634, 0.6051]], "relaxed_in": "r²SCAN", "starting_structure": "a calculated one from the Alexandria database"}, "ground_state": {"method": "r²SCAN", "program": "our DFT code", "energy_above_hull_meV_per_atom": 38, "magnetic_order": "none"}, "notes_on_the_results": {"notes": ["Charges from +3 to +1 were calculated, in a supercell of 80 atoms whose images lie 9.9 Å apart. There, at one mean-value k-point, away from Γ, VASP relaxed ten defect structures with PBEsol, and then, with r²SCAN, the best at each charge that the defect held. A relaxation stops, often at its first step in the second functional, once it is predicted to gain under 4 meV more in the first or 8 meV in the second, and that gain is counted. One that runs out of steps may have up to 50 meV left. The size correction (after Kumagai and Oba) uses a static permittivity of 37 to 90 by axis, from our DFT code's perturbation theory with r²SCAN. That functional gives this crystal a direct gap of only 0.50 eV, so the permittivity is a rough one, from a coarse k-mesh that avoids the points of high symmetry.", "Aligned by the mean electrostatic potential, HSE06's valence-band top lies 0.56 eV below r²SCAN's, and its conduction-band bottom level with r²SCAN's, whose gap is 0.45 eV with the supercell's settings. These values leave out spin–orbit coupling, which hardly changes the ground state's gap. Unless it is said below, a deep level stays put while those edges move, so its depth changes by that edge's shift.", "The formation energies and levels are from single points in our DFT code with r²SCAN, at the same k-point, on the structures that VASP relaxed: the perfect cell's and the defect's at a charge of +3. The elements' energies are our DFT code's too, as the chemical potentials are. The structures, the spins, the orbitals that decide which states count and the band masses are VASP's. So are r²SCAN's own gap and band edges above.", "The level (+3/+2) is shallow: no deeper state of its electron was found by a search that began in PBEsol, and a hydrogen-like model with a calculated band mass of 0.78 free-electron masses binds it by roughly 0.033 eV. The level (+2/+1) is shallow: no deeper state of its electron was found by a search that began in PBEsol, and a hydrogen-like model with a calculated band mass of 0.78 free-electron masses binds it by roughly 0.015 eV. The level (+1/0) is shallow: no supercell had that charge, and a hydrogen-like model with a calculated band mass of 0.78 free-electron masses binds it by under 0.01 eV.", "At a charge of +3, it has 4 N at 1.99 Å, where Cu had 4 N at 1.96 to 2.01 Å.", "By these energies the crystal can't form from N₂ at 1000 K and 1 bar (−1.03 eV for N), so, of the growths that its competing phases allow, the one that needs the least of that gas is taken, whether or not it is the best. These energies put the crystal 38 meV per atom above its competing phases of other formulas, so it is taken as level with them, which narrows the chemical potentials' range or fixes them.", "Where Hf has a partly filled d or f shell, its levels are less sure, since r²SCAN misplaces such a shell. No run was made at a charge of 0, so a deeper state there isn't ruled out. No run was made at a negative charge, since the search stops where PBEsol shows no level of the defect's own for more electrons, so such a state isn't ruled out.", "The remaining notes are on the crystal's structure and ground state.", "In r²SCAN, a gap as narrow as this crystal's is often half the real one, or less."]}, "run_times": {"this_property": ["Our DFT code, r²SCAN single point (16 atoms, 48 k-points): 12 s on 4 vCPUs (AMD EPYC).", "Our DFT code, HSE06 single point with band energies (16 atoms, 96 k-points, bands at 2 k-points): 3.9 min on 16 vCPUs (AMD EPYC).", "Our DFT code, r²SCAN single point with band energies (16 atoms, 96 k-points, bands at 4 k-points): 17 s on 4 vCPUs (AMD EPYC).", "Our DFT code, r²SCAN DFPT permittivity and Born charges with their ground state (16 atoms, 40 k-points): 3.6 min on 16 vCPUs (AMD EPYC).", "Our DFT code, r²SCAN DFPT Γ-point phonons with their ground state (16 atoms, 40 k-points): 23 min on 16 vCPUs (AMD EPYC).", "pydefect, finite-size charge corrections, 11 runs: 2 to 4 s each on 4 vCPUs (Intel Xeon), summing to 28 s.", "Our DFT code, r²SCAN single point, 2 runs (80 atoms, 1 k-point): 42 s (charged cell) and 94 s on 4 vCPUs (Intel Xeon).", "Its runs, timed or not, include those on the perfect crystal, and any on an element, but not those behind its hull of competing phases."]}}